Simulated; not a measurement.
{"formula": "Pd2CuAl3", "space_group": "P4/mmm", "property": "plasma frequency and Fermi velocity", "method": {"name": "r²SCAN", "program": "The DFT code and BoltzTraP2 26.3.1", "known_error": "In our tests on 28 metals, its plasma frequencies missed the measured ones by 13% in the median and were mostly too high, most of all in the magnets Fe and FeSn, at 1.7 and 2.6 times the measured."}, "notes": ["BoltzTraP2 interpolated the bands from 1496 irreducible k-points. The sums over the Fermi surface are at 300 K, without spin–orbit coupling. The plasma frequency is Drude's, unscreened. All electrons are taken to have one mean free path λ, which isn't calculated. Correlations that make electrons heavier are left out."], "caution": "The crystal's structure or ground state is in some doubt; see the notes after the results.", "structure": {"cell": {"a": 3.036, "c": 8.972}, "sites": [["Pd", "2g", 0, 0, 0.3279], ["Cu", "1a", 0, 0, 0], ["Al", "1d", 0.5, 0.5, 0.5], ["Al", "2h", 0.5, 0.5, 0.1612]], "relaxed_in": "r²SCAN", "starting_structure": "a calculated one from the Alexandria database"}, "values": {"plasma_frequency_eV": 7.0, "rms_fermi_velocity_1e5_m_per_s": 10.1, "resistivity_times_mean_free_path_1e-16_ohm_m2": 10.5, "lowest_plasma_frequency_eV": 6.06, "highest_plasma_frequency_eV": 7.42, "resistivity_times_mean_free_path_along_best_axis_1e-16_ohm_m2": 9.56, "resistivity_times_mean_free_path_along_worst_axis_1e-16_ohm_m2": 12.9}, "ground_state": {"method": "r²SCAN", "program": "dft", "energy_above_hull_meV_per_atom": 25, "magnetic_order": "none"}, "notes_on_the_results": {"notes": ["The plasma frequency is 7.42 eV in the ab plane and 6.06 along c, with a root mean square of 7.00. On their own k-mesh, these sums have 0.25 states per eV and atom at the Fermi level.", "The resistivity times λ is 9.56 × 10⁻¹⁶ Ω m² in the ab plane and 12.9 along c, with a harmonic mean of 10.5.", "The remaining notes are on the crystal's structure and ground state.", "Another structure of this formula, one from Alexandria in space group P-3m1, lies 9 meV per atom below the crystal."]}, "run_times": {"this_property": ["r²SCAN single point with band energies, 5 runs (6 atoms, 486 k-points): from 8 s (bands at 98 k-points) to 19 s (bands at 320 k-points) on 4 vCPUs (AMD EPYC), summing to 67 s.", "r²SCAN single point with band energies, 2 runs (6 atoms, 486 k-points): 7 s (bands at 576 k-points) and 13 s (bands at 1,496 k-points) on 16 vCPUs (AMD EPYC).", "BoltzTraP2, band interpolation and Boltzmann transport, 4 runs (6 atoms, 6 bands): from 12 s (98 irreducible k-points) to 29 s (1,496 irreducible k-points) on 4 vCPUs, summing to 77 s.", "Together these used 15 vCPU-minutes."]}}